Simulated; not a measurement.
{"formula": "Ta2NbSi6", "space_group": "C222", "property": "relaxed structure and formation energy", "method": {"name": "r²SCAN", "program": "dft", "known_error": "On alloys and other crystals with few anions or none in our tests, it missed measured formation enthalpies by 0.05 eV per atom and volumes by 1.5% on average. Its competing phases and elements may have used one too. Put on one zero, their energies agreed within 0.13 meV per atom in nine of ten, but about one magnetic run in fifty ended in another state."}, "notes": ["A learned potential took the relaxation's first steps, and DFT finished it. No distortion of lower symmetry was looked for, except any that an order of spins or orbitals brings, so the crystal may be unstable against one.", "The values with spin–orbit coupling rest on a further run, with no atom moved. All the others leave it out.", "The hull is built from a list of measured and predicted phases of these elements, in the same method. Most of those were relaxed by a learned potential and then loosely by DFT, which in a few left the potential's cell as it was.", "In our tests the cohesive energies of 22 transition metals missed by 0.4 eV per atom on average, and a compound carries its elements' errors in proportion.", "The states at the Fermi level are averaged over about 0.1 eV.", "A label such as Si1 counts that element's sites, in the structure's order.", "The formation energy is relative to bcc Ta, bcc Nb and diamond Si.", "Our list of phases has no other structure of this formula, so none was compared."], "structure": {"cell": {"a": 4.782, "b": 8.284, "c": 6.568}, "sites": [["Ta", "4k", 0.25, 0.25, 0.6655], ["Nb", "2a", 0, 0, 0], ["Si", "4g", 0, 0.3414, 0], ["Si", "8l", 0.238, 0.4212, 0.333]], "relaxed_in": "r²SCAN", "before_relaxation": {"source": "a calculated one from the Alexandria database", "space_group": "C222", "cell": {"a": 4.803, "b": 8.326, "c": 6.612}, "sites": [["Ta", "4k", 0.25, 0.25, 0.6653], ["Nb", "2a", 0, 0, 0], ["Si", "4g", 0, 0.3403, 0], ["Si", "8l", 0.239, 0.4209, 0.3329]]}}, "values": {"formation_energy_eV_per_atom": -0.486, "energy_above_hull_meV_per_atom": 0, "cohesive_energy_eV_per_atom": 6.08, "band_gap_eV": 0.0, "states_at_fermi_level_per_eV_per_atom": 0.32, "unenhanced_sommerfeld_coefficient_mJ_per_K2_per_mol_of_atoms": 0.76, "density_g_per_cm3": 7.96, "volume_Å3_per_atom": 14.45, "magnetic_order": "none", "formation_energy_with_spin_orbit_eV_per_atom": -0.484, "band_gap_with_spin_orbit_eV": 0.0, "states_at_fermi_level_with_spin_orbit_per_eV_per_atom": 0.32, "dimensions_of_bonding": 3, "is_polar": false, "nearest_neighbours_Å": {"Si–Si": 2.55, "Nb–Si": 2.6, "Ta–Si": 2.6}, "neighbours": {"Ta": "10 Si at 2.60 to 2.83 Å, 2 Ta at 3.23 Å and 2 Nb at 3.25 Å", "Nb": "10 Si (4 at 2.60, 4 at 2.73 and 2 at 2.83 Å) and 4 Ta at 3.25 Å", "Si1": "5 Si (2 at 2.55, 1 at 2.63 and 2 at 2.83 Å), 2 Ta at 2.61 Å and 3 Nb (2 at 2.73 and 1 at 2.83 Å)", "Si2": "5 Si at 2.55 to 2.84 Å, 1 Nb at 2.60 Å and 4 Ta at 2.60 to 2.83 Å"}, "lowest_mixture_of_other_formulas": [{"formula": "TaSi2", "space_group": "P6_422", "share_of_atoms": 0.5, "formation_energy_eV_per_atom": -0.46, "structure_is_from": "the Materials Project"}, {"formula": "TaNb2Si6", "space_group": "C222", "share_of_atoms": 0.5, "formation_energy_eV_per_atom": -0.511, "structure_is_from": "Alexandria"}], "energy_above_that_mixture_meV_per_atom": -1}, "notes_on_the_results": {"notes": ["The relaxed crystal is itself among the listed phases, one from Alexandria.", "No lower state came from starting with parallel or opposed spins."]}, "run_times": {"relaxation_and_ground_state": ["The learned potential PET-MAD, first guess at the structure, which DFT may not use (9 atoms): 11 s on 4 vCPUs (AMD EPYC).", "r²SCAN single point, 8 runs (9 atoms): from 11 s (288 k-points, light settings) to 26 s (756 k-points) on 4 vCPUs (AMD EPYC), summing to 2.2 min.", "r²SCAN single point, 4 runs (18 atoms, spin-polarised, light settings): from 16 s (120 k-points) to 22 s (150 k-points) on 16 vCPUs (AMD EPYC), summing to 72 s.", "r²SCAN relaxation (9 atoms, 320 k-points, 5 steps): 10 s on 16 vCPUs (AMD EPYC).", "r²SCAN single point with band energies (9 atoms, 320 k-points, bands at 301 k-points): 15 s on 16 vCPUs (AMD EPYC).", "r²SCAN single point with density of states (9 atoms, 180 k-points, 1,440-point k-mesh for the density of states): 9 s on 16 vCPUs (AMD EPYC).", "r²SCAN+SOC single point with density of states (9 atoms, 180 k-points, 1,440-point k-mesh for the density of states): 37 s on 16 vCPUs (AMD EPYC).", "Together these used 48 vCPU-minutes."]}}